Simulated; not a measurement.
{"title": "CBr₄(g) → CBr₃* + Br*, at two bonded surface atoms (bare Ga and bare P) on GaP(110)", "sort": "dissociative adsorption", "process": "epitaxy on GaP from the vapour, or its doping, pretreatment or contamination", "equation": "CBr₄(g) → CBr₃* + Br*", "surface": "GaP(110): unreconstructed, and the face of cleavage rather than the usual one of growth. It is clean. The site is two bonded surface atoms (Ga and P), which are bare. In the equation, * marks a group on the surface.", "molecules": ["carbon tetrabromide"], "series": [{"series": "dissociative adsorption, as the crystal changes (reaction: CBr₄(g) → CBr₃* + Br*; face: (110); cover of the other sites: none; site: two bonded surface atoms)", "what_changes": "the crystal", "here": "GaP, at two bonded surface atoms (bare Ga and bare P)"}, {"series": "dissociative adsorption, as the face changes (reaction: CBr₄(g) → CBr₃* + Br*; crystal: GaP; cover of the other sites: none)", "what_changes": "the face", "here": "(110), at two bonded surface atoms (bare Ga and bare P)"}, {"series": "dissociative adsorption, as the reaction changes (crystal: GaP; face: (110); cover of the other sites: none; at two bonded surface atoms (bare Ga and bare P))", "what_changes": "the reaction", "here": "CBr₄(g) → CBr₃* + Br*"}], "method": {"slab": "The slab has 5 atomic layers, and was built at the bulk's r²SCAN+rVV10 lattice constants. Its lowest layer is held, as is the underside's ending of H. The top's reconstruction and cover were chosen, and weren't tested against others. For this record DFT relaxed all but the 24 held atoms of the slab's 72 (Ga₃₀P₃₀H₁₂), in a periodic cell of 11.53 by 10.87 Å at 90° (1.25 nm²) that is 27.5 Å high. Any DFT that went into making the slab beforehand, as for its lattice constants, was done in our DFT code, another plane-wave PAW code.", "dft": "Plane-wave PAW DFT in VASP 6.6.1, with a cutoff of 500 eV, a 2×2 mesh of k-points shifted from Γ by 0.5 and 0.5 of a step, Gaussian smearing of 0.02 eV and a dipole correction. Each gas is one molecule in a box, at the same cutoff. The PAW datasets are VASP's Br_GW, C_GW_new, Ga_d, H_GW and P_h, whose projectors are applied in real space on slabs. Structures were converged on r²SCAN+rVV10's own forces, to 0.03 eV/Å unless a doubt says otherwise, by our optimiser, in which a learned potential only chooses the next point, or for some of this step's minima by a preconditioned L-BFGS on DFT's forces alone. Each energy is then a single point from a fresh start, with its total moment held at a whole number. Where a closed shell on a slab had orbitals that polarise easily, or a narrow gap, a start with opposed moments was tried too, and a triplet if that won, if the gap was narrow or, in r²SCAN+rVV10, if one atom had filled and empty levels close together. A molecule with a small gap was tried at other total moments. Other methods began from r²SCAN+rVV10's moments, and on a slab kept an open shell's total. The lowest state is given, and that search can miss a lower one. The values in HSE06-D3(BJ), rev-vdW-DF2 and RPBE are such single points on r²SCAN+rVV10's structures, and not those methods' own minima or saddles. RPBE has no dispersion term, so can put a state that dispersion binds, as it does a large adsorbed molecule, far too high. Short launches in RPBE start each run, seed its spins, and print the charges of r²SCAN+rVV10's orbitals, which they then hold still. Their energies and forces, of which VASP can warn, aren't used.", "search": "Paths were searched with the potential PET-MAD (PET-MAD-S 1.6, learned from r²SCAN without spin), with D3(BJ) added. From 2 choices of reacting atoms it relaxed 94 poses with the bonds half made, tried to climb from 1 of them to saddles, and drove the bonds from 26 other starts, and found 1 path. The choices were of these sorts: CBr₃ goes to the Ga atom and Br to the P atom; CBr₃ goes to the P atom and Br to the Ga atom. One of the lowest paths was then tried in DFT. Each saddle has a negative curvature in DFT, and was followed down on both sides. A lower path, or another reaction altogether, may exist. Any barrier between the gas and the path's start wasn't searched for in DFT.", "zero_point_terms": "They are harmonic, from the vibrations of 11 atoms at and around the reacting bonds, with all the others held. Each is for r²SCAN+rVV10's own states, and needn't suit a method whose value is between others. DFT's are from central differences of 0.03 Å, which soften the turning of an X–H, so that a free H₂'s or HF's reads up to about 200i cm⁻¹. "}, "known_errors": ["This sort of step missed our check against measurements. Against 3 measured activation energies of hydrides' and HCl's sticking on Si(001) and Ge(001), with zero-point terms added and the lowest of our mechanisms for each, r²SCAN+rVV10 was off by 0.33 eV on average (98% of their mean size), and too low in each. On the same structures the error was 0.26 eV (77%) in HSE06-D3(BJ), 0.21 eV (62%) in rev-vdW-DF2, 0.19 eV (57%) in RPBE. An apparent activation energy of sticking is only a rough measure of the saddle's energy from the gas. These checks, and any counts of repeated searches, are from calculations in our DFT code, another code. On our DFT code's structures for 81 cases, VASP's barriers and energies differed from that code's by a mean 0.016 eV in r²SCAN+rVV10 (1.4% of their mean size), by 0.009 eV or less in HSE06-D3(BJ) and RPBE (under 1%), and by 0.031 eV in rev-vdW-DF2 (3%). In the 38 quickest of 64 cases that were repeated whole, r²SCAN+rVV10's values differed by a median 0.013 eV (1%). But three of those searches ended with another path or site, and had values up to fourfold, or 1.5 eV, apart.", "In 94 random steps of this kind, a second search with two to four times the tries found a path more than 0.1 eV lower, or one with no barrier, in 6, where barriers averaged 1.0 eV. Six slower ones hadn't ended, and neither search can find a mechanism that wasn't among its routes.", "In our DFT code, a finer k-mesh moved barriers and reaction energies by under 0.01 eV on average (under 1%), and by 0.17 eV at most.", "Energies are electronic ones, extrapolated to no smearing, with no zero-point, thermal or entropy terms and no spin–orbit coupling. They hold for this slab and coverage, and the slab's size wasn't varied for this case."], "doubts": ["Some of these results are doubtful; see the notes after them."], "reacting_bonds": {"site_and_mechanism": "CBr₃ goes to the P atom and Br to the Ga atom", "bonds_to_form": ["C73–P2", "Br74–Ga5"], "bonds_to_break": ["C73–Br74"]}, "outcome": "Two saddles were found on the path.", "values": [{"quantity": "barrier", "definition": "The energy of saddle 2 less that of the path's start. It's the path's largest rise from a minimum to a later saddle.", "eV": null}, {"quantity": "saddle's energy from the gas", "definition": "The energy of saddle 2 less that of the reactants apart. It's negative where the saddle lies below the gas's level.", "eV": null}, {"quantity": "reverse barrier", "definition": "The energy of saddle 2 less that of the path's end. It's the largest such rise on the way back from the path's end.", "eV": null}, {"quantity": "largest rise", "definition": "Each method's own largest rise from one state to a later one, between the reactants and the products, among the states that it calculated. In r²SCAN+rVV10 it's from the path's start to saddle 2.", "eV": null}, {"quantity": "adsorption energy", "definition": "The energy of the path's start less that of the reactants apart. It's negative where the gas binds, before it reacts. Only places near the reacting sites were searched.", "eV": {"r²SCAN+rVV10": -0.7, "HSE06-D3(BJ)": -0.89, "rev-vdW-DF2": -0.68, "RPBE": 0.4}, "agreement": "The slab's 3 methods with dispersion agree on the sign, and span 0.21 eV, or 30% of r²SCAN+rVV10's value. RPBE, without dispersion, has the opposite sign to r²SCAN+rVV10.", "zero_point_term_to_add_eV": {"r²SCAN+rVV10": 0.01}}, {"quantity": "reaction energy", "definition": "The energy of the path's end less that of the reactants apart. It's negative where the step releases energy. The product is the minimum in which this path ends, and may not be the lowest.", "eV": {"r²SCAN+rVV10": -2.6, "HSE06-D3(BJ)": -2.89, "rev-vdW-DF2": -2.44, "RPBE": -0.95}, "agreement": "The slab's 3 methods with dispersion agree on the sign, and span 0.45 eV, or 17% of r²SCAN+rVV10's value. RPBE, without dispersion, has the same sign as r²SCAN+rVV10.", "zero_point_term_to_add_eV": {"r²SCAN+rVV10": 0.02}}], "notes": ["Where two minima follow each other on the path, the saddle between them wasn't located. They can differ in conformation or in bonding.", "A separate search over sites and conformers found no product of this equation alone that lies more than 0.05 eV below this path's.", "No rate is given, since the barrier or the vibrations that were calculated don't support one.", "HSE06-D3(BJ) gave no energy for saddle 1. Its calculation crashed, or ran out of time or memory.", "HSE06-D3(BJ)'s values, and any that build on them, are less sure for saddle 2, where r²SCAN+rVV10's gap is under 0.3 eV, since exact exchange on so few k-points can open a false gap.", "HSE06-D3(BJ)'s exact exchange is on VASP's coarser grid (PRECFOCK = Fast). "], "states": {"about": "All of these are r²SCAN+rVV10's, unless a key names another method. An atom's number is its place in the cell, and a bonded neighbour is any atom within about 1.3 times the sum of the covalent radii, which at a saddle can be a mere contact. Energies count from the surface before the step, with any arriving gas far away. An imaginary wavenumber is from DFT's curvature along a direction that the optimiser's model gave, so its size is roughly a lower limit. An atom's moment is that within its Voronoi cell. A slab's gap and edges are those of the whole thin slab at its k-points, surface states and underside included, so they aren't the material's own. Those points omit Γ, so they can overstate even the slab's gap, and serve only to compare states. Where a molecule has no bound empty level, its LUMO is a state of its box. The dipole is the whole cell's, and is positive where its positive end is on top. Bader's charges are from VASP's smooth valence density, in basins that critic2 found, and in tests lay up to 0.23 e from those of our DFT code (about 6% of Si's, and 10% of H's). ", "in_order": [{"state": "the surface before the step", "is": "a minimum", "bonded_neighbours_Å": {"Ga5": "P2 2.31, P3 2.31, P17 2.32"}, "bader_charges_e": {"P2": -0.76, "Ga5": 0.8}, "gap_eV": {"r²SCAN+rVV10": 1.87, "HSE06-D3(BJ)": 2.34}, "band_edges_from_the_vacuum_eV": {"r²SCAN+rVV10": {"highest_filled": -5.79, "lowest_empty": -3.92}, "HSE06-D3(BJ)": {"highest_filled": -6.03, "lowest_empty": -3.69}}, "dipole_e_Å": -0.24}, {"state": "the arriving gas", "is": "a molecule of CBr₄", "lengths_Å": {"C73–Br74": 1.94}, "bonded_neighbours_Å": {"C73": "Br75 1.94, Br74 1.94, Br76 1.94, Br77 1.94", "Br74": "C73 1.94"}, "bader_charges_e": {"C73": 0.02, "Br74": -0.01}, "homo_lumo_gap_eV": {"r²SCAN+rVV10": 3.76, "HSE06-D3(BJ)": 4.82}}, {"state": "the path's start", "is": "a minimum", "energy_eV": -0.7, "lengths_Å": {"C73–P2": 3.99, "Br74–Ga5": 2.92, "C73–Br74": 1.98}, "bonded_neighbours_Å": {"P2": "Ga4 2.31, Ga5 2.32, Ga14 2.34", "Ga5": "P2 2.32, P3 2.33, P17 2.34, Br74 2.92", "C73": "Br76 1.92, Br77 1.93, Br75 1.98, Br74 1.98", "Br74": "C73 1.98, Ga5 2.92"}, "bader_charges_e": {"P2": -0.77, "Ga5": 0.82, "C73": 0.01, "Br74": -0.03, "sum over the atoms from the gas": 0.02}, "gap_eV": {"r²SCAN+rVV10": 1.28, "HSE06-D3(BJ)": 1.99}, "dipole_e_Å": 0.14, "other_bonds_since_the_reactants": "Ga4–Br75 formed"}, {"state": "saddle 1", "is": "a saddle", "energy_eV": -0.31, "lengths_Å": {"C73–P2": 4.25, "Br74–Ga5": 2.45, "C73–Br74": 2.89}, "angles_deg": {"Br74–C73–P2": 59, "C73–Br74–Ga5": 116}, "bonded_neighbours_Å": {"P2": "Ga4 2.30, Ga14 2.33, Ga5 2.35", "C73": "Br76 1.84, Br77 1.86, Br75 1.86", "Br74": "Ga5 2.45"}, "bader_charges_e": {"P2": -0.78, "Ga5": 0.94, "C73": -0.08, "Br74": -0.49, "sum over the atoms from the gas": -0.2}, "moments_muB": {"cell": 0.0, "C73": 0.3, "P8": -0.13}, "gap_eV": {"r²SCAN+rVV10": 0.11}, "dipole_e_Å": 0.2}, {"state": "intermediate 1", "is": "a minimum", "energy_eV": -0.55, "lengths_Å": {"C73–P2": 4.26, "Br74–Ga5": 2.34, "C73–Br74": 3.89}, "other_bonds_since_the_reactants": "Ga4–Br75 formed"}, {"state": "intermediate 2", "is": "a minimum", "energy_eV": -0.36, "lengths_Å": {"C73–P2": 4.77, "Br74–Ga5": 2.38, "C73–Br74": 3.82}}, {"state": "saddle 2", "is": "a saddle", "lengths_Å": {"C73–P2": 3.36, "C73–Br74": 4.09}, "angles_deg": {"Br74–C73–P2": 64, "C73–Br74–Ga5": 83}, "bonded_neighbours_Å": {"P2": "Ga4 2.30, Ga14 2.36, Ga5 2.41", "C73": "Br76 1.84, Br77 1.85, Br75 1.88", "Br74": "Ga5 2.37"}, "bader_charges_e": {"P2": -0.7, "Ga5": 0.96, "C73": -0.11, "Br74": -0.55, "sum over the atoms from the gas": -0.4}, "moments_muB": {"cell": 0.0, "C73": 0.53, "P2": -0.34}, "gap_eV": {"r²SCAN+rVV10": 0.13, "HSE06-D3(BJ)": 0.45}, "dipole_e_Å": -0.07}, {"state": "the path's end", "is": "a minimum", "energy_eV": -2.6, "lengths_Å": {"C73–P2": 1.88, "Br74–Ga5": 2.33, "C73–Br74": 4.26}, "bonded_neighbours_Å": {"C73": "P2 1.88, Br75 1.94, Br77 1.96, Br76 2.04", "Br74": "Ga5 2.33"}, "bader_charges_e": {"P2": -0.08, "Ga5": 0.98, "C73": -0.41, "Br74": -0.54, "sum over the atoms from the gas": -1.07}, "gap_eV": {"r²SCAN+rVV10": 1.5, "HSE06-D3(BJ)": 2.16}, "other_bonds_since_the_reactants": "Ga10–Br76 formed"}]}, "structures": {"about": "Positions in Å of the reacting groups and the atoms that hold them, with the vacuum along +z. The slab is periodic in its plane, so two bonded atoms may be printed a cell apart. The minima and saddles are r²SCAN+rVV10's.", "the path's start": "P2 3.85 1.06 15.13; P3 7.69 1.14 15.19; Ga4 1.95 2.29 14.65; Ga5 5.74 2.30 14.66; Ga10 1.91 7.76 14.52; Ga14 3.85 -0.05 13.07; P17 5.76 4.01 13.06; C73 3.94 3.77 18.05; Br74 5.55 4.11 16.95; Br75 2.27 4.05 17.04; Br76 3.99 1.98 18.75; Br77 3.97 5.07 19.48", "saddle 1": "P2 3.82 1.09 15.14; P3 7.67 1.15 15.20; Ga4 1.92 2.26 14.58; Ga5 5.72 2.46 14.89; Ga10 1.93 7.77 14.51; Ga14 3.85 -0.03 13.09; P17 5.77 3.98 13.08; C73 2.99 3.90 18.23; Br74 5.55 3.87 16.89; Br75 1.85 4.74 17.02; Br76 2.83 2.08 18.48; Br77 3.67 4.92 19.61", "saddle 2": "P2 3.84 1.29 15.10; P3 7.71 1.05 15.15; Ga4 1.88 2.36 14.56; Ga5 5.90 2.52 14.98; Ga10 1.90 7.75 14.53; Ga14 3.86 -0.03 13.15; P17 5.77 3.98 13.10; C73 2.58 2.52 17.97; Br74 6.29 3.89 16.88; Br75 2.75 4.09 16.95; Br76 0.89 1.90 18.34; Br77 3.95 2.04 19.11", "the path's end": "P2 3.81 1.26 14.94; P3 7.73 1.10 15.16; Ga4 1.73 2.34 14.58; Ga5 5.94 2.57 15.00; Ga10 1.98 7.82 14.62; Ga14 3.85 -0.15 12.99; P17 5.77 3.97 13.10; C73 3.64 0.25 16.51; Br74 5.87 3.85 16.95; Br75 3.26 1.45 17.99; Br76 2.12 -1.11 16.61; Br77 5.29 -0.74 16.87"}, "notes_on_the_results": {"doubts": ["A lower electronic state turned up at intermediate 1 and intermediate 2, and was relaxed there. The path itself was followed in a higher one.", "At saddle 2 none of the step's own bonds is clearly forming or breaking: each is either well beyond a bond's length or little changed by the unstable mode, in which C73 moves most. So it's either a very loose saddle or that of another motion on the way, such as a group's turning. Values that rest on it are this path's, and a better path may lie lower.", "The single point of saddle 1 has a force of 0.21 eV/Å, where the run that made its structure had 0.02. That run had no spin, and the single point has moments.", "The single point of saddle 2, whose energy is the one used, lies 0.16 eV below the run that made its structure, so the two are probably in different electronic states."]}, "run_times": ["relaxations with the learned potential PET-MAD and D3(BJ) (72 atoms): 32 s on 8 vCPUs (AMD EPYC).", "search for the step's paths with the learned potential PET-MAD and D3(BJ) (77 atoms): 2,821 s on 16 vCPUs (Intel Xeon).", "r²SCAN+rVV10 relaxation in VASP, with the learned potential PET-MAD choosing the steps, 6 runs (72 to 77 atoms): 730 to 7,403 s each on 32 vCPUs (AMD EPYC, Intel Xeon).", "r²SCAN+rVV10 single point in VASP, after a rough start in RPBE, 13 runs (72 to 77 atoms): 527 to 5,522 s each on 32 vCPUs (AMD EPYC, Intel Xeon).", "r²SCAN+rVV10 relaxation of a molecule in VASP, with the learned potential PET-MAD choosing the steps (5 atoms): 220 s on 8 vCPUs (Intel Xeon).", "r²SCAN+rVV10 single point of a molecule in VASP, after a rough start in RPBE (5 atoms): 391 s on 8 vCPUs (AMD EPYC).", "r²SCAN+rVV10 search for saddles and their ends in VASP, with the learned potential PET-MAD choosing the steps, 2 runs (77 atoms): 19,309 to 86,758 s each on 32 vCPUs (AMD EPYC).", "rev-vdW-DF2 single point of a molecule in VASP, after a rough start in RPBE (5 atoms): 588 s on 8 vCPUs (AMD EPYC).", "RPBE single point of a molecule in VASP, after a rough start in RPBE (5 atoms): 205 s on 8 vCPUs (AMD EPYC).", "HSE06-D3(BJ) single point of a molecule in VASP, after a rough start in RPBE (5 atoms): 40 s on 8 vCPUs (AMD EPYC).", "rev-vdW-DF2 single point in VASP, after a rough start in RPBE, 5 runs (72 to 77 atoms): 231 to 2,934 s each on 32 vCPUs (AMD EPYC).", "RPBE single point in VASP, after a rough start in RPBE, 5 runs (72 to 77 atoms): 210 to 2,095 s each on 32 vCPUs (AMD EPYC).", "HSE06-D3(BJ) single point in VASP, after a rough start in RPBE, 4 runs (72 to 77 atoms): 1,958 to 31,411 s each on 32 vCPUs (AMD EPYC, Intel Xeon).", "a single point in VASP, with no result as it passed its time limit, 2 runs: 54,004 s each on 32 vCPUs (AMD EPYC, Intel Xeon).", "r²SCAN+rVV10 force constants by finite differences in VASP, 5 runs (72 to 77 atoms): 5,580 to 15,983 s each on 32 vCPUs (AMD EPYC, Intel Xeon).", "r²SCAN+rVV10 force constants by finite differences in VASP (5 atoms): 881 s on 8 vCPUs (AMD EPYC).", "search for the lowest product with the learned potential PET-MAD and D3(BJ) (77 atoms): 163 s on 16 vCPUs (Intel Xeon 6975P-C).", "r²SCAN+rVV10 relaxation in VASP, by a preconditioned L-BFGS (77 atoms): 1,772 s on 32 vCPUs (Intel Xeon)."]}